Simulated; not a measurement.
{"formula": "Ag4PbCl6", "space_group": "Cm", "property": "spin–orbit splittings at the band edges", "method": {"name": "r²SCAN with spin–orbit coupling", "program": "dft", "known_error": "In our tests on 11 semiconductors with no atom heavier than tellurium, r²SCAN's split-off energies were typically 5% under the measured ones (in Carrier and Wei, arXiv:cond-mat/0403409), while its gaps are usually too narrow, and its spin splittings have had only one test against measurement (Sakano et al., arXiv:1205.3005)."}, "notes": ["The bands, and so the gap, were made self-consistent with spin–orbit coupling, with no atom moved.", "Coordinates of k are in the reciprocal axes of the conventional cell.", "The remaining notes are on the crystal's structure and ground state.", "r²SCAN+rVV10 puts Cu's and Ag's filled d levels too high, so such a compound's gap is typically 1 to 2 eV too narrow, and can close.", "With spin–orbit coupling a gap in r²SCAN+rVV10 is usually too narrow, so it needn't be nearer the real one than the gap without."], "caution": "The crystal's structure or ground state is in some doubt; see the notes after the results.", "structure": {"cell": {"a": 7.069, "b": 7.056, "c": 10.843, "beta": 109.41}, "sites": [["Ag", "2a", 0, 0, 0], ["Ag", "2a", 0.4462, 0, 0.9728], ["Ag", "4b", 0.3041, 0.2202, 0.6604], ["Pb", "2a", 0.6474, 0, 0.3111], ["Cl", "2a", 0.6057, 0, 0.7975], ["Cl", "2a", 1.068, 0, 0.7743], ["Cl", "4b", -0.0153, 0.2547, 0.4609], ["Cl", "4b", 0.3283, 0.2482, 0.117]], "relaxed_in": "r²SCAN+rVV10", "starting_structure": "a calculated one from the Alexandria database"}, "values": {"r²SCAN_gap_without_the_coupling_eV": 1.96, "r²SCAN_gap_with_the_coupling_eV": 1.71, "valence_top_at": "near k = (0, 0.21, 0.21)", "conduction_bottom_at": "near k = (0.03, 0, −0.5)", "valence_spin_splitting_meV": 37, "conduction_spin_splitting_meV": 16, "conduction_spin_splitting_coefficient_α_eV_Å": 0.34}, "ground_state": {"method": "r²SCAN+rVV10", "program": "dft", "energy_above_hull_meV_per_atom": 67, "magnetic_order": "none"}, "notes_on_the_results": {"notes": ["Without the coupling, neither edge is a threefold level that lies clear of the other bands, so no split-off energy is given.", "Spins at the valence edge: the band's two branches lie 37 meV apart, with their spins roughly along [1 0 0]. The edge is a valley away from the k-points at which time reversal makes them meet, so it has no linear coefficient. Of such points the band comes nearest to the edge at Γ, 13 meV lower, near which its branches part by 2αk, with α of 0.11 eV Å along [0 1 0] and next to nothing across it.", "Spins at the conduction edge: the band's two branches lie 16 meV apart. The edge lies 0.026 Å⁻¹ from the zone-boundary point k = (0, 0, 0.5), where time reversal makes them meet, and 1.6 meV lower than the band there. Near that point they part by 2αk, with a linear coefficient α of 0.34 eV Å roughly across [1 0 3] and next to nothing along it. The spins circle round the point at right angles to k, in Rashba's pattern. Their component along any one axis makes up at most 54% of their squared length, with each direction of k weighted by its splitting squared. Rashba's pattern makes up 100% of the spins' squared length, with the same weights.", "The remaining notes are on the crystal's structure and ground state.", "The crystal's relaxation moved far from the starting structure."]}, "run_times": {"this_property": ["r²SCAN single point, 2 runs (11 atoms): 13 s (48 k-points) and 29 s (144 k-points) on 4 vCPUs (Intel Xeon).", "r²SCAN single point with band energies, 2 runs (11 atoms, 48 k-points): 25 s (bands at 11 k-points) and 33 s (bands at 60 k-points) on 4 vCPUs (Intel Xeon).", "r²SCAN+SOC single point with band energies (11 atoms, 48 k-points, with a search for the band edges over many further k-points): 38 s on 16 vCPUs (Intel Xeon).", "Together these used 17 vCPU-minutes."]}}